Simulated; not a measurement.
{"material": "amorphous LaAlO₃", "defect": "Ti in place of La", "method": "These results are calculated by density functional theory, in the hybrid HSE06 unless a key names another functional. The film is modelled by 6 periodic cells, with no surface, which were chosen from 8 for a low energy and a wide gap. First the learned potential PET-MAD-S 1.6 quenched them from the melt at about 60 K/ps, with springs to keep hot anions from pairing. r²SCAN then aged each by keeping whichever of over 100 local disturbances lowered it, and r²SCAN+rVV10 relaxed it to zero stress. Plain r²SCAN then relaxed its atoms once more. Each site is a random La atom of a cell. The film only relaxes about the defect, and isn't melted or annealed with it, so an impurity that was there during growth may be bonded otherwise. Our plane-wave PAW DFT code relaxed each charge at fixed volume and spin, first in r²SCAN (500 eV) from distorted starts and from the neighbouring charges' structures, and then in HSE06 (450 eV) from the best of those, at the k-point (¼, ¼, ¼), with Γ too for the band edges. Spin–orbit coupling and zero-point motion are left out. Charged cells have Kumagai and Oba's correction, and vertical levels that of Gake et al., both in our own code, with the film's dielectric constants from perturbation theory in r²SCAN, at Γ in one to three of its cells.", "known_error": "In our tests, mostly on vacancies, H and main-group guests in oxides and nitrides, a site's thermodynamic level in HSE06 moved by 0.05 eV in VASP at the same structures (root mean square), by 0.2 in a cell four times as large, and by 0.2 with 60% more starts, which moved a mean of six sites by 0.1. Most hardly moved, and a few by 1 eV or more. Those starts moved HSE06's vertical levels by 0.4 eV, and formation energies in both HSE06 and r²SCAN by 0.2, apart from two sites in Si₃N₄. Where we compared them, HSE06's gaps of such cells lay from about 1.5 eV under measured ones (SiO₂ and AlN) to about 1 over (Nb₂O₅), so whether a level near an edge is in a real film's gap isn't settled.", "check_against_measurements": "In HSE06, eleven vertical levels in amorphous oxides were 0.9 eV from measured absorption, photoemission and detrapping energies (root mean square), which misses our bar of 0.6, though an absorption also has the attraction that these leave out. The error in a change was 1.2 eV, against 2.1 for predicting none. HSE06's thermodynamic levels in two silicate glasses failed against redox potentials in melts: under 80% of pairs were in order, and changes were worse than predicting none. A melt compensates each charge and these cells don't, and the errors follow the defect's charge, by about 1 eV for each unit.", "definitions": "A level is the Fermi level at which two relaxed charges are equal in energy, whatever barrier lies between them. A vertical level keeps the atoms of its first charge, and has no attraction between electron and hole. Each method's edges are its own highest filled and lowest empty levels of the same cell with nothing added. They can be tail states, and they and the film's own traps can lie on the miscoordinated atoms that a fast quench leaves. U is the level at which a charge gains an electron less that at which it loses one. It is given only at sites where every carrier is on or beside the defect, and the spin on the Ti changes in both steps with no bond between anions made or broken, so its mean needn't be the difference of the mean levels. A carrier counts as spread if under about half of it lies in a sphere of 15 atoms' volume. So small a cell can't hold a shallow, hydrogen-like state. A state with no unpaired electron is spin-restricted. Each method has its own state of each charge, which is the lowest that it found, except that one with a spread carrier has to be 0.7 eV lower to count, and one with a carrier trapped elsewhere 0.5 eV. Charges that weren't tried can be lower, as the film itself can trap further carriers. A bond is any contact within 0.45 Å of the covalent radii's sum that no third atom bridges at over 80°. Formation energies have the Fermi level at the method's own valence edge, and exchange atoms with ω-Ti and double hcp La. They leave out what the glass itself gained, where undoing the defect shows a gain. If the Ti held all the change, its formal valence would be the charge plus 3. An atom's spin or share is that in its Voronoi cell.", "charges_tried": ["+1", "0", "−1"], "site": "2 of 6", "place_angstrom": [11.61, 0.79, 6.89], "bonds_of_the_La_that_was_there_in_r2scan": "O at 2.36, O at 2.37, O at 2.40, O at 2.41, O at 2.52, O at 2.55 Å", "the_host_cells_atoms_by_number_of_bonds_in_r2scan": {"Al": {"4": 21}, "La": {"6": 4, "7": 9, "8": 5, "9": 3}, "O": {"3": 17, "4": 43, "5": 3}}, "structure_before_relaxing_made_from_the_r2scan_host": {"lattice_angstrom": [[11.411, -0.065, 0.473], [-0.072, 11.292, -0.058], [0.481, -0.054, 11.593]], "positions_angstrom": {"Al1": [11.92, 5.52, 1.99], "Al2": [7.65, 8.76, 8.84], "Al3": [3.62, 9.73, 10.02], "Al4": [2.26, 4.85, 5.57], "Al5": [9.8, 1.09, 1.59], "Al6": [4.79, 3.87, 7.69], "Al7": [2.15, 7.43, 3.64], "Al8": [1.24, 0.4, 2.74], "Al9": [10.94, 6.61, 10.83], "Al10": [7.54, 11.59, 9.66], "Al11": [1.24, 2.41, 1.08], "Al12": [5.51, 10.56, 7.52], "Al13": [8.91, 5.59, 6.35], "Al14": [5.72, 2.47, 2.83], "Al15": [5.04, 7.95, 3.65], "Al16": [11.21, 4.38, 7.81], "Al17": [11.03, 9.11, 3.89], "Al18": [5.98, 10.92, 4.45], "Al19": [9.51, 6.64, 3.52], "Al20": [9.07, 0.08, 4.43], "Al21": [2.03, 7.95, 8.75], "La22": [8.03, 2.12, 7.08], "La23": [11.22, 7.58, 7.05], "La24": [10.89, 3.4, 4.6], "La25": [10.33, 2.48, 10.2], "La26": [2.59, 9.81, 5.88], "La27": [4.68, 11.22, 0.88], "La28": [6.4, 4.93, 4.74], "La29": [2.49, 4.85, 9.91], "La30": [4.94, 7.1, 7.62], "La31": [2.52, 1.21, 9.29], "La32": [8.25, 9.52, 1.08], "La33": [7.91, 5.55, 9.33], "La34": [8.18, 4.66, 1.39], "La35": [7.71, 8.44, 5.52], "La36": [4.89, 7.22, 0.02], "La37": [5.85, 3.12, 10.69], "La38": [0.9, 8.65, 0.45], "La39": [3.65, 1.87, 5.25], "La40": [10.57, 10.08, 9.61], "La41": [3.56, 4.71, 2.23], "O42": [9.11, 0.75, 8.87], "O43": [8.82, 0.12, 2.7], "O44": [9.65, 6.81, 5.29], "O45": [10.56, 2.89, 7.22], "O46": [4.68, 3.48, 3.88], "O47": [9.83, 9.89, 4.88], "O48": [9.22, 5.48, -0.69], "O49": [0.68, 5.33, 6.11], "O50": [7.92, 3.22, 9.22], "O51": [4.08, 0.08, 10.56], "O52": [10.43, 5.29, 2.9], "O53": [11.34, 1.49, 2.53], "O54": [7.36, 6.26, 6.75], "O55": [5.52, 7.23, 5.2], "O56": [8.68, 4.12, 5.49], "O57": [3.75, 9.01, 11.64], "O58": [9.81, 11.26, 0.18], "O59": [1.78, 3.25, 4.93], "O60": [10.53, 8.25, 11.41], "O61": [6.6, 7.56, 9.55], "O62": [9.93, 1.41, 5.13], "O63": [9.84, 5.5, 7.81], "O64": [6.07, 9.25, 0.84], "O65": [1.69, 0.32, 4.42], "O66": [11.75, 6.11, 0.35], "O67": [5.41, 0.83, 3.42], "O68": [0.8, 8.3, 4.4], "O69": [10.1, 8.11, 2.78], "O70": [1.58, 6.9, 2.04], "O71": [3.97, 3.02, 9.0], "O72": [4.21, 9.69, 8.34], "O73": [3.37, 7.13, 9.54], "O74": [4.88, 10.88, 5.86], "O75": [2.4, 1.2, 1.7], "O76": [0.5, 7.11, 8.93], "O77": [2.4, 7.83, 7.04], "O78": [4.92, 2.62, 1.3], "O79": [9.18, 8.35, 8.1], "O80": [8.06, 9.93, 10.06], "O81": [2.54, 0.83, 6.97], "O82": [7.84, 6.34, 3.25], "O83": [6.92, 0.94, 11.19], "O84": [3.41, 8.65, 3.8], "O85": [6.45, 0.52, 8.38], "O86": [5.79, 3.03, 6.52], "O87": [11.96, 4.01, 9.31], "O88": [1.6, 2.62, 10.98], "O89": [6.64, 9.19, 7.42], "O90": [9.86, 2.6, 12.53], "O91": [7.56, -0.02, 5.32], "O92": [5.54, 5.1, 8.67], "O93": [6.94, 5.09, 11.51], "O94": [2.67, 5.9, 4.26], "O95": [6.22, 9.33, 3.75], "O96": [4.9, 6.7, 2.41], "O97": [0.39, 9.89, 7.0], "O98": [1.85, 9.47, 9.71], "O99": [3.58, 5.05, -0.03], "O100": [11.72, 0.84, 9.28], "O101": [1.25, 4.02, 1.84], "O102": [11.96, 10.05, 2.72], "O103": [3.56, 4.73, 6.75], "O104": [7.18, 3.36, 3.02], "Ti105": [11.61, 0.79, 6.89]}}, "gap_in_hse06_ev": 5.29, "gap_in_r2scan_ev": 4.23, "levels": [{"charges": "+1/0", "above_valence_edge_in_hse06_ev": 3.66, "below_conduction_edge_in_hse06_ev": 1.63, "above_valence_edge_in_r2scan_ev": 3.14}, {"charges": "0/−1", "above_valence_edge_in_hse06_ev": 4.72, "below_conduction_edge_in_hse06_ev": 0.57, "above_valence_edge_in_r2scan_ev": 3.96}], "vertical_levels": [{"from_charge": "+1", "to_charge": "0", "above_valence_edge_in_hse06_ev": 5.11, "below_conduction_edge_in_hse06_ev": 0.18}, {"from_charge": "0", "to_charge": "+1", "above_valence_edge_in_hse06_ev": 2.15, "below_conduction_edge_in_hse06_ev": 3.14}, {"from_charge": "−1", "to_charge": "0", "above_valence_edge_in_hse06_ev": 3.4, "below_conduction_edge_in_hse06_ev": 1.89}], "u_by_charge_in_hse06_ev": {"0": 1.06}, "states_in_hse06": [{"charge": "+1", "unpaired_electrons": 0, "lowest_of_the_charges_tried_at_fermi_levels": "below 3.66 eV", "formation_energy_in_r2scan_ev": -1.23, "correction_included_in_hse06_ev": -0.03, "bonds_of_the_added_Ti": "O at 1.83, O at 1.83, O at 1.83, O at 2.00, O at 2.30 Å", "unpaired_electrons_tried_in_either_method": [0], "starts": {"HSE06": 1, "r²SCAN": 7}, "largest_force_ev_per_angstrom": 0.029, "relaxed_positions_of_atoms_that_moved_over_0.15_angstrom": {"Al13": [9.01, 5.37, 6.33], "Al16": [11.38, 4.29, 7.83], "Al19": [9.63, 6.49, 3.56], "Al20": [9.15, -0.03, 4.59], "La24": [11.0, 3.08, 4.71], "La26": [2.44, 9.94, 5.72], "La35": [7.7, 8.22, 5.47], "O42": [9.06, 0.78, 9.01], "O43": [8.95, 0.16, 2.84], "O44": [9.77, 6.62, 5.32], "O45": [11.02, 2.7, 7.15], "O47": [9.62, 9.6, 4.76], "O49": [0.84, 5.38, 6.25], "O52": [10.5, 5.12, 2.92], "O54": [7.47, 6.09, 6.71], "O56": [8.79, 3.86, 5.54], "O59": [1.89, 3.4, 4.71], "O62": [10.26, 1.01, 5.47], "O63": [9.91, 5.28, 7.8], "O65": [1.97, 0.39, 4.22], "O69": [10.23, 7.9, 2.73], "O73": [3.25, 7.02, 9.36], "O75": [2.36, 1.09, 1.49], "O77": [2.12, 8.08, 7.0], "O81": [2.08, 0.99, 6.84], "O82": [7.92, 6.26, 3.37], "O88": [1.44, 2.45, 10.91], "O97": [0.08, 10.34, 6.73], "O100": [11.63, 0.86, 9.11], "O101": [1.38, 4.04, 1.57], "Ti105": [11.66, 0.81, 7.28]}}, {"charge": "0", "unpaired_electrons": 1, "carriers": "on or beside the defect", "lowest_of_the_charges_tried_at_fermi_levels": "above 3.66 eV and below 4.72 eV", "formation_energy_in_r2scan_ev": 1.91, "bonds_of_the_added_Ti": "O at 1.97, O at 2.00, O at 2.03, O at 2.06, O at 2.22 Å", "atoms_with_most_spin": [{"atom": "Ti105", "spin": 0.86}], "unpaired_electrons_tried_in_either_method": [1], "starts": {"HSE06": 1, "r²SCAN": 10}, "largest_force_ev_per_angstrom": 0.018, "relaxed_positions_of_atoms_that_moved_over_0.15_angstrom": {"Al13": [9.0, 5.41, 6.34], "Al16": [11.35, 4.32, 7.84], "Al19": [9.63, 6.49, 3.57], "Al20": [9.14, -0.02, 4.56], "La24": [11.01, 3.1, 4.75], "La26": [2.43, 9.93, 5.79], "La35": [7.7, 8.23, 5.47], "O43": [8.94, 0.19, 2.81], "O44": [9.77, 6.65, 5.32], "O45": [10.95, 2.75, 7.16], "O47": [9.61, 9.61, 4.73], "O48": [9.17, 5.63, -0.63], "O49": [0.82, 5.37, 6.25], "O52": [10.52, 5.13, 2.95], "O54": [7.46, 6.11, 6.7], "O56": [8.78, 3.89, 5.54], "O59": [1.9, 3.42, 4.73], "O62": [10.23, 1.01, 5.47], "O63": [9.9, 5.32, 7.81], "O65": [1.86, 0.41, 4.28], "O69": [10.26, 7.89, 2.72], "O73": [3.28, 7.02, 9.43], "O75": [2.36, 1.11, 1.54], "O77": [2.25, 7.98, 7.02], "O81": [2.19, 0.91, 6.88], "O82": [7.93, 6.26, 3.37], "O88": [1.48, 2.48, 10.92], "O97": [0.21, 10.14, 6.79], "O101": [1.39, 4.06, 1.58], "Ti105": [11.64, 0.81, 7.16]}}, {"charge": "−1", "unpaired_electrons": 2, "carriers": "on or beside the defect", "lowest_of_the_charges_tried_at_fermi_levels": "above 4.72 eV", "formation_energy_in_r2scan_ev": 5.86, "correction_included_in_hse06_ev": 0.24, "bonds_of_the_added_Ti": "O at 2.13, O at 2.14, O at 2.20, O at 2.22, O at 2.24 Å", "atoms_with_most_spin": [{"atom": "Ti105", "spin": 1.62}], "other_minima": [{"uncorrected_energy_over_this_in_hse06_ev": 0.6, "unpaired_electrons": 0}], "unpaired_electrons_tried_in_either_method": [0, 2], "starts": {"HSE06": 2, "r²SCAN": 13}, "largest_force_ev_per_angstrom": 0.018, "relaxed_positions_of_atoms_that_moved_over_0.15_angstrom": {"Al4": [2.37, 4.97, 5.56], "Al13": [8.99, 5.45, 6.34], "Al19": [9.62, 6.51, 3.56], "La24": [11.02, 3.1, 4.8], "La26": [2.39, 9.96, 5.84], "La28": [6.44, 4.8, 4.81], "La35": [7.69, 8.26, 5.47], "La39": [3.51, 1.88, 5.18], "O44": [9.75, 6.68, 5.32], "O45": [10.9, 2.82, 7.14], "O47": [9.61, 9.65, 4.72], "O48": [9.16, 5.66, -0.62], "O49": [0.85, 5.4, 6.26], "O52": [10.5, 5.14, 2.94], "O54": [7.45, 6.14, 6.71], "O56": [8.75, 3.94, 5.54], "O59": [1.93, 3.47, 4.71], "O62": [10.1, 1.07, 5.44], "O65": [1.74, 0.44, 4.31], "O69": [10.24, 7.91, 2.72], "O75": [2.35, 1.12, 1.58], "O81": [2.38, 0.9, 6.9], "O82": [7.92, 6.26, 3.36], "O94": [2.77, 6.05, 4.28], "O97": [0.24, 10.0, 6.86], "O101": [1.38, 4.06, 1.61], "O103": [3.7, 4.79, 6.7], "Ti105": [11.6, 0.74, 7.07]}}]}